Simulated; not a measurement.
{"step": "Pt(CH3)2(cod)* → Pt(CH3)2* + cod*", "abbreviations": {"cod": "1,5-cyclooctadiene, C8H12"}, "face": "PtSi(011)", "about": "Part of a network of reactions for the thermal atomic layer deposition of PtSi on itself. The slab was cut from the crystal at rev-vdW-DF2's lattice (a = 5.657, b = 3.626, c = 5.967 Å), and is 8.2 Å thick, with its lowest 50% of atoms held and Si outermost. In rev-vdW-DF2 it had the lowest surface energy of 37 endings of 9 low-index faces that aren't polar, each in its smallest cell, at chemical potentials midway between those of the film's equilibria with its two neighbouring solids. In rev-vdW-DF2's tests of this slab with Cl, CO and an adatom, a finer k-mesh than the energies' moved an energy of adsorption by up to 0.02 eV (1.4%), and more held layers by 0.11 eV (9.7%), where the percentages are of those energies' mean size.", "method": "Plane-wave PAW DFT in our DFT code. rev-vdW-DF2 made the structures and vibrations, from starts that learned potentials proposed, and r²SCAN+rVV10, optB88-vdW and RPBE are single points on those structures. optB88-vdW is close kin to rev-vdW-DF2, so their agreement shows little, and RPBE has no dispersion, so it binds large fragments too weakly. A star marks what is adsorbed. Each fragment is alone in its cell on a clean face, where a film that grows is crowded and rough. Energies are electronic, with no zero-point energy unless they say so. The slab is Pt48Si48, with its lowest 48 atoms held, in a cell of 1.58 nm² by 27.5 Å, with a dipole correction. Its k-mesh is 2×2 shifted for structures and 2×2 shifted for energies, which are extrapolated from a Gaussian smearing of 0.2 eV. Each energy had a search for lower electronic states. rev-vdW-DF2's also tested for a magnet, and the other methods have spin only where it found one. Wavenumbers are with the slab held still, so by the reduced mass the stretch of a bond to one of its atoms is too low, by up to about half where that atom is much the lighter. Reactants and products are each at their lowest found, and apart, from runs that aren't among those timed here. For a metal complex that any cycle doses, a whole silane, H2, O2, O3 and N2O, that is only among the forms in which it lands from the gas. Free molecules and solids were relaxed in rev-vdW-DF2 too, in cells and meshes of their own, and each method has one cutoff for them and the slab. Atoms count as bonded within 1.22 times the sum of their covalent radii plus 0.1 Å, and hollows of different stacking aren't told apart.", "search": "The learned potential PET-MAD began 32 scans, and refined the lowest, which it also tried at 24 other places. Another learned potential climbed from 32 copies of the lowest tops. DFT tried 4 of the lowest paths, and a lower one may exist. Moves between sites and conformers are taken to be faster than the step. One calculator jumped between all these structures, which is the likely cause of any warning on its trajectory's energy.", "known_errors": ["Against 15 barriers of small molecules on Ru, Rh, Ir and NiAl, derived from measurements (three are those of functionals that match molecular beams, one of them RPBE), the mean absolute error was 0.41 eV (46% of the mean size) in rev-vdW-DF2, 0.50 (55%) in r²SCAN+rVV10, 0.35 (39%) in optB88-vdW and 0.16 (18%) in RPBE. On average rev-vdW-DF2 put the 7 from the gas 0.56 eV (77%) too low, the 5 splittings on the surface 0.29 eV (31%) too low and the 3 recombinations 0.28 eV (22%) too high. In rev-vdW-DF2, 29 differences between them of over 0.2 eV (0.87 on average) were 58% off, and 86% had the right sign. So rev-vdW-DF2 missed our pass mark (0.2 eV and 25%, with differences under 50% off and 85% right in sign). RPBE met it. Trends between faces are barely tested. No measured case had a halogen, a precursor or a large ligand, or was on Mo or a silicide.", "In all 26 whole reactions that were checked against tabulated enthalpies (of metal halides, carbonyls and RuO₄), all four methods put the way from the gaseous precursor to the film too far uphill, by a mean 1.6 to 1.9 eV a molecule (47% to 57% of the mean size). Their spread doesn't show this error, and how it's shared among the steps is unknown.", "A random 162 steps were searched again on PET-MAD alone, about three times as hard and from another seed. In rev-vdW-DF2 its top was over 0.1 eV lower (about 14% of a typical barrier) in 24, and that much higher in 11. Only 10 of the lower ones were converged saddles that lead to the products, and those were at most 0.5 eV lower.", "As a test of the program alone, VASP made r²SCAN+rVV10 single points on the same structures for 1099 steps of smaller fragments without spin. Its barriers differed from our DFT code's by a mean 0.004 eV (0.6% of their mean size), and by at most 0.03."], "outcome": "The top is a saddle that was converged on DFT's forces, with a negative curvature along its mode. DFT relaxations from its two sides gave the structures before and after it. Those could stop at 0.05 eV/Å, so either may be a shelf and no true minimum. It's the highest point of a path of several stages, not all of which DFT followed. The saddle's mode hardly changes the reacting Pt–C distance, so it's mainly another motion, such as a turn, a slide or an approach to the slab.", "top_above_the_reactants_eV": {"r²SCAN+rVV10": 1.13, "optB88-vdW": 1.02, "RPBE": 0.67}, "top_above_the_free_molecule_eV": {"rev-vdW-DF2": -1.02, "r²SCAN+rVV10": -1.37, "optB88-vdW": -1.1, "RPBE": 0.44, "range": "1.81 eV, 184% of their mean size (0.35 eV without RPBE)", "signs": "differ, but only by RPBE's"}, "reaction_energy_eV": {"rev-vdW-DF2": -0.9, "r²SCAN+rVV10": -1.0, "optB88-vdW": -0.87, "RPBE": -1.72, "range": "0.85 eV, 76% of their mean size (0.13 eV without RPBE)", "signs": "agree"}, "rates": {"about": "By transition-state theory, at kT/h over the highest in free energy of the top and the two sides, with no tunnelling, diffusion or count of equivalent paths. Where two fragments meet, a constant is per site, and is to be multiplied by both coverages. The adsorbate's atoms vibrate harmonically on a rigid slab, with imaginary modes and those under 50 cm⁻¹ raised to that, which understates the entropy of what is loosely bound.", "°C": [200, 300, 400], "forward": {"rev-vdW-DF2_zero_point_change_to_the_top_eV": -0.04, "rev-vdW-DF2_prefactor_over_the_top_at_300_°C_per_s": "1.0e+14", "log10_rate_constant_per_s": {"rev-vdW-DF2": [3.6, 5.5, 6.8], "r²SCAN+rVV10": [2.4, 4.5, 6.0], "optB88-vdW": [3.4, 5.4, 6.7], "RPBE": [7.3, 8.5, 9.4], "range": [4.9, 4.0, 3.4], "range_without_RPBE": [1.2, 1.0, 0.8]}}, "backward": {"rev-vdW-DF2_zero_point_change_to_the_top_eV": -0.01, "rev-vdW-DF2_prefactor_over_the_top_at_300_°C_per_s": "1.5e+12", "log10_rate_constant_per_s": {"rev-vdW-DF2": [-8.1, -4.5, -2.0], "r²SCAN+rVV10": [-10.3, -6.4, -3.6], "optB88-vdW": [-7.8, -4.3, -1.9], "RPBE": [-13.1, -8.7, -5.6], "range": [5.3, 4.4, 3.7], "range_without_RPBE": [2.5, 2.1, 1.7]}}, "from_the_gas": {"about": "Of an ideal gas that is trapped at every collision, and then either leaves or takes this step, on 15 sites a nm².", "collisions_per_site_and_s_at_10_Pa": [4400.0, 4000.0, 3700.0], "log10_chance_per_collision": {"rev-vdW-DF2": [0.0, 0.0, 0.0], "r²SCAN+rVV10": [0.0, 0.0, 0.0], "optB88-vdW": [0.0, 0.0, 0.0], "RPBE": [-9.5, -8.5, -7.8], "range": [9.5, 8.5, 7.8], "range_without_RPBE": [0.0, 0.0, 0.0]}}}, "in_rev-vdW-DF2": {"apart": {"Pt(CH3)2(cod)*": "Pt to 1 Si; C to 1 Si", "Pt(CH3)2*": "Pt to 2 Pt and 2 Si", "cod*": "C to 1 Si (×2)"}, "along_the_path": {"before": {"eV_against_the_top_on_the_structures_mesh": -0.13, "parting_Pt1–C12_Å": 2.2, "bonded": "Pt to 1 Pt and 2 Si; C to 1 Si"}, "top": {"eV_against_the_top_on_the_structures_mesh": 0.0, "parting_Pt1–C12_Å": 2.3, "bonded": "Pt to 2 Pt and 2 Si; C to 1 Si"}, "after": {"eV_against_the_top_on_the_structures_mesh": -0.42, "parting_Pt1–C12_Å": 4.37, "bonded": "Pt to 2 Pt and 2 Si"}}, "at_the_top": {"bonds_to_the_slab_Å": {"Pt1–Si(s)": [2.32, 2.59], "Pt1–Pt(s)": [2.92, 3.0], "C10–Si(s)": [2.15]}, "own_bonds_Å": {"Pt1–C2": 2.1, "Pt1–C6": 2.1, "Pt1–C12": 2.3, "C10–C12": 1.46, "C12–C14": 1.52, "C14–C17": 1.54, "C17–C20": 1.51, "C20–C22": 1.34, "C22–C24": 1.5, "C10–C27": 1.52, "C24–C27": 1.53}, "bader_charge_e": -0.45, "bader_charges_e": {"Pt1": -0.16, "C2": -0.08, "C6": -0.1, "C10": -0.35, "C12": -0.07, "C14": 0.06, "C17": 0.06, "C20": -0.04, "C22": -0.04, "C24": 0.03, "C27": 0.04}, "work_function_eV": {"clean": 5.07, "with_it": 4.36}, "d_band_centre_of_the_bonded_atoms_when_clean_eV": -3.4, "largest_move_of_a_slab_atom_Å": 0.17, "wavenumbers_cm-1": "56i 42 48 57 62 86 103 113 122 131 150 163 172 180 203 216 250 276 308 334 362 453 502 506 526 604 654 680 717 774 782 791 805 811 829 862 882 890 944 975 983 999 1015 1042 1105 1137 1167 1184 1189 1206 1211 1248 1256 1293 1297 1322 1336 1352 1371 1388 1389 1393 1398 1405 1414 1419 1423 1460 1673 2743 2857 2892 2909 2910 2939 2946 2947 2952 2958 2995 2998 3019 3037 3044 3045 3052 3071"}}, "doubts": ["Some of these results are doubtful; see the notes after them."], "notes_on_the_results": {"doubts": ["Pt(CH3)2* has a pose 0.10 eV lower in rev-vdW-DF2 that counts as broken, though its Pt–C distance is only 2.73 Å, so its energy depends on where a bond is taken to end.", "On PET-MAD the molecule broke as it landed in 43 of 112 tries, so it probably also has a faster way to split than this one."]}, "run_times": ["a search for a fragment's poses with the learned potential PET-MAD (125 atoms): 1,815 s on 16 vCPUs (Intel Xeon).", "a search for a step's saddles with the learned potential PET-MAD (125 atoms): 2,951 s on 16 vCPUs (Intel Xeon).", "rev-vdW-DF2 search for a saddle and its ends in our DFT code, with the learned potential PET-MAD choosing the steps, 2 runs (125 atoms): 1,669 to 4,595 s each on 16 vCPUs (Intel Xeon).", "rev-vdW-DF2 relaxation of a slab in our DFT code (96 atoms): 43 s on 16 vCPUs (AMD EPYC).", "rev-vdW-DF2 single point on a slab in our DFT code, with a search for lower electronic states, 3 runs (96 to 125 atoms): 36 to 480 s each on 16 vCPUs (AMD EPYC, Intel Xeon).", "r²SCAN+rVV10 single point on a slab in our DFT code, with a search for lower electronic states, 2 runs (96 to 125 atoms): 139 to 165 s each on 16 vCPUs (AMD EPYC).", "optB88-vdW single point on a slab in our DFT code, with a search for lower electronic states, 2 runs (96 to 125 atoms): 39 to 81 s each on 16 vCPUs (AMD EPYC).", "RPBE single point on a slab in our DFT code, with a search for lower electronic states, 2 runs (96 to 125 atoms): 25 to 59 s each on 16 vCPUs (AMD EPYC, Intel Xeon).", "searches for saddles and their ends with a learned potential, and not DFT (125 atoms): 27 s on one shared H100.", "rev-vdW-DF2 force constants of an adsorbate by finite differences in our DFT code, 5 runs (125 atoms): 885 to 1,270 s each on 16 vCPUs (AMD EPYC, Intel Xeon)."]}